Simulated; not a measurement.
{"formula": "Ba2Rh2Ir3B4", "space_group": "Fmmm", "property": "relaxed structure and formation energy", "method": {"name": "r²SCAN", "program": "our DFT code", "known_error": "On alloys and other crystals with few anions or none in our tests, it missed measured formation enthalpies by 0.05 eV per atom and volumes by 1.5% on average. Its competing phases and elements may have used any of our builds. Put on one zero, their energies agreed within 0.13 meV per atom in nine of ten, but about one magnetic run in fifty ended in another state."}, "notes": ["A learned potential took the relaxation's first steps, and DFT finished it. No distortion of lower symmetry was looked for, except any that an order of spins or orbitals brings, so the crystal may be unstable against one.", "The values with spin–orbit coupling rest on a further run, with no atom moved. All the others leave it out. In our tests on six compounds, our DFT code and VASP differed by 0.01 eV per atom on average in the coupling's effect on the formation energy.", "The hull is built from a list of measured and predicted phases of these elements, in the same method. Most of those were relaxed by a learned potential and then loosely by DFT, which in a few left the potential's cell as it was.", "In our tests the cohesive energies of 22 transition metals missed by 0.4 eV per atom on average, and a compound carries its elements' errors in proportion.", "The states at the Fermi level are averaged over about 0.1 eV.", "A label such as Ir1 counts that element's sites, in the structure's order.", "Our list of phases has no other structure of this formula, so none was compared."], "values": {"formation_energy_eV_per_atom": -0.565, "energy_above_hull_meV_per_atom": 0, "cohesive_energy_eV_per_atom": 6.12, "band_gap_eV": 0.0, "states_at_fermi_level_per_eV_per_atom": 0.33, "unenhanced_sommerfeld_coefficient_mJ_per_K2_per_mol_of_atoms": 0.77, "density_g_per_cm3": 11.03, "volume_Å3_per_atom": 15.07, "magnetic_order": "none", "formation_energy_with_spin_orbit_eV_per_atom": -0.553, "band_gap_with_spin_orbit_eV": 0.0, "states_at_fermi_level_with_spin_orbit_per_eV_per_atom": 0.34, "dimensions_of_bonding": 3, "is_polar": false, "nearest_neighbours_Å": {"Ir–B": 2.16, "Rh–B": 2.2, "Ba–B": 3.1}, "neighbours": {"Ba": "8 B (2 at 3.10, 4 at 3.30 and 2 at 3.51 Å), 6 Ir (4 at 3.20 and 2 at 3.24 Å), 3 Ba (1 at 3.24 and 2 at 3.70 Å) and 4 Rh at 3.38 Å", "Rh": "4 B at 2.20 Å, 2 Rh at 2.80 Å, 4 Ir (2 at 2.83 and 2 at 2.97 Å) and 4 Ba at 3.38 Å", "Ir1": "4 B at 2.25 Å, 4 Rh at 2.97 Å and 4 Ba at 3.24 Å", "Ir2": "4 B at 2.16 Å, 2 Ir at 2.80 Å, 2 Rh at 2.83 Å and 4 Ba at 3.20 Å", "B": "3 Ir (2 at 2.16 and 1 at 2.25 Å), 2 Rh at 2.20 Å and 3 Ba (1 at 3.10 and 2 at 3.30 Å)"}, "lowest_mixture_of_other_formulas": [{"formula": "BaIr2B2", "space_group": "I4/mmm", "share_of_atoms": 0.545, "formation_energy_eV_per_atom": -0.604, "structure_is_from": "the Materials Project"}, {"formula": "Ba2Rh9B6", "space_group": "R-3m", "share_of_atoms": 0.309, "formation_energy_eV_per_atom": -0.512, "structure_is_from": "our own calculations"}, {"formula": "BaRhIrB2", "space_group": "I-4m2", "share_of_atoms": 0.091, "formation_energy_eV_per_atom": -0.604, "structure_is_from": "Alexandria"}, {"formula": "BaIr2", "space_group": "P4_332", "share_of_atoms": 0.054, "formation_energy_eV_per_atom": -0.362, "structure_is_by_analogy": true}], "energy_above_that_mixture_meV_per_atom": -2}, "structure": {"cell": {"a": 5.61, "b": 10.45, "c": 11.308}, "sites": [["Ba", "8i", 0, 0, 0.3565], ["Rh", "8e", 0.25, 0.25, 0], ["Ir", "4a", 0, 0, 0], ["Ir", "8f", 0.25, 0.25, 0.25], ["B", "16m", 0, 0.1649, 0.1282]], "relaxed_in": "r²SCAN", "before_relaxation": {"source": "a guess, made by putting other elements into another crystal's structure, and relaxing or resizing it with learned potentials", "space_group": "Fmmm", "cell": {"a": 5.625, "b": 10.459, "c": 11.28}, "sites": [["Ba", "8i", 0, 0, 0.3564], ["Rh", "8e", 0.25, 0.25, 0], ["Ir", "4a", 0, 0, 0], ["Ir", "8f", 0.25, 0.25, 0.25], ["B", "16m", 0, 0.1664, 0.1276]]}}, "notes_on_the_results": {"notes": ["The formation energy is relative to bcc Ba, fcc Rh, fcc Ir and α-rhombohedral B.", "The relaxed crystal is itself among the listed phases, one built by analogy with a form of Eu₂Rh₂Ir₃B₄.", "No lower state came from starting with parallel or opposed spins."]}, "run_times": {"relaxation_and_ground_state": ["The learned potential PET-MAD, first guess at the structure, which DFT may not use (11 atoms): 10 s on 4 vCPUs (AMD EPYC).", "Our DFT code, r²SCAN single point, 6 runs (11 atoms): from 8 s (256 k-points, light settings) to 23 s (240 k-points, spin-polarised, light settings) on 4 vCPUs (AMD EPYC), summing to 87 s.", "Our DFT code, r²SCAN single point, 6 runs: from 10 s (11 atoms, 640 k-points) to 40 s (22 atoms, 128 k-points, spin-polarised, light settings) on 16 vCPUs (AMD EPYC), summing to 1.7 min.", "Our DFT code, r²SCAN relaxation (11 atoms, 240 k-points, 5 steps): 11 s on 16 vCPUs (AMD EPYC).", "Our DFT code, r²SCAN single point with band energies (11 atoms, 256 k-points, bands at 258 k-points): 12 s on 16 vCPUs (AMD EPYC).", "Our DFT code, r²SCAN single point with density of states (11 atoms, 5×5×5 k-mesh, 10×10×10 k-mesh for the density of states): 11 s on 16 vCPUs (AMD EPYC).", "Our DFT code, r²SCAN+SOC single point with density of states (11 atoms, 5×5×5 k-mesh, 10×10×10 k-mesh for the density of states): 28 s on 16 vCPUs (AMD EPYC).", "Together these used 50 vCPU-minutes."]}}